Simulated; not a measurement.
{"formula": "YBO2Se", "space_group": "Cmc2_1", "property": "surface energy and band edges", "of": {"face": "(1 1 0)", "termination": "Se, with Y at 0.69 Å beneath it as cut"}, "method": {"name": "r²SCAN on a slab, with HSE06 for the band edges that are marked so", "program": "dft", "known_error": "In our tests on ten faces, ionisation energies were on average 0.4 eV off in HSE06 and 0.8 in r²SCAN, and up to 1.1 and 1.7 too low (MgO), and seven faces' affinities 0.3 and 0.4 eV off on average, and up to 0.9 and 1.2; the surface energy is untested."}, "notes": ["The cut breaks 5.5 Y–Se (2.82 Å) bonds per nm², for the two new faces together.", "The slab is bare and stoichiometric. A learned potential (PET-OMat) chose its cut and starting positions, from which r²SCAN relaxed it, with its middle held. A reconstruction may have been missed.", "The remaining notes are on the crystal's structure and ground state.", "The gap in r²SCAN is typically 20 to 30% too narrow, by our tests."], "structure": {"cell": {"a": 5.635, "b": 16.49, "c": 4.18}, "sites": [["Y", "4a", 0, 0.1805, 0], ["B", "4a", 0, 0.0403, 0.4118], ["O", "4a", 0, 0.0315, 0.0808], ["O", "4a", 0, 0.116, 0.5155], ["Se", "4a", 0, 0.31, 0.5076]], "relaxed_in": "r²SCAN", "starting_structure": "a calculated one from the Open Quantum Materials Database", "slab": {"atoms": 40, "thickness_A": 21.3, "surface_cell": {"a": 4.18, "b": 8.71, "gamma": 90.0}}}, "values": {"surface_energy_J_per_m2": 0.43, "ionisation_energy_eV": 5.55, "electron_affinity_eV": 2.78, "ionisation_energy_hse06_eV": 5.84, "electron_affinity_hse06_eV": 2.56, "gap_at_face_eV": 2.77, "tensile_surface_stress_averaged_over_directions_N_per_m": 0.6, "outer_atoms_move_out_from_slab_middle_A": {"Se": -0.02}}, "ground_state": {"method": "r²SCAN", "program": "dft", "energy_above_hull_meV_per_atom": 0, "magnetic_order": "none"}, "run_times": {"this_property": ["The learned potential PET-OMat, first guess at the structure, which DFT may not use (10 atoms): 8 s on 4 vCPUs (Intel Xeon).", "The learned potential PET-OMat, screening and relaxations of candidate slabs, 3 runs (at most 128 atoms): from 55 s (1 face) to 4.0 min (13 faces) on 16 vCPUs (Intel Xeon), summing to 7.4 min.", "r²SCAN relaxation in a fixed cell, 6 runs (cell with vacuum): from 24 s (30 atoms, 8 k-points, 7 steps) to 1.8 min (100 atoms, 4 k-points, 8 steps) on 16 vCPUs (AMD EPYC), summing to 5.5 min.", "r²SCAN single point, 6 runs (cell with vacuum): from 18 s (30 atoms, 15 k-points) to 2.4 min (100 atoms, 6 k-points) on 16 vCPUs, summing to 4.5 min.", "r²SCAN single point, 6 runs: from 10 s (10 atoms, 75 k-points) to 79 s (40 atoms, 10 k-points, cell with vacuum) on 4 vCPUs (AMD EPYC), summing to 3.0 min.", "r²SCAN single point with band energies, 3 runs (cell with vacuum): from 56 s (40 atoms, 15 k-points, bands at 26 k-points) to 3.0 min (100 atoms, 6 k-points, bands at 17 k-points) on 16 vCPUs (AMD EPYC), summing to 5.3 min.", "r²SCAN single point with band energies, 2 runs (10 atoms, bands at 1 k-point): 9 s (36 k-points) and 10 s (48 k-points) on 4 vCPUs (AMD EPYC).", "HSE06 single point with band energies (10 atoms, 48 k-points, bands at 2 k-points): 24 s on 16 vCPUs (AMD EPYC).", "HSE06 single point, 3 runs (cell with vacuum): from 5.0 min (40 atoms, 3 k-points) to 38 min (60 atoms, 4 k-points) on 16 vCPUs (AMD EPYC), summing to 48 min.", "Together these used 19 vCPU-hours.", "These runs were for 3 cuts of its faces together."]}}